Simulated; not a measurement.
{"formula": "BaAg2MgF6", "space_group": "P2_1/c", "property": "effective masses", "method": {"name": "r²SCAN without spin–orbit coupling or phonons, as the bare bands' conductivity masses, averaged over each edge's carriers at 300 K", "program": "The DFT code and BoltzTraP2 26.3.1", "known_error": "We have no test on bands as narrow as its holes', whose masses depend strongly on the functional, and whose real carriers often hop as small polarons, while in our tests the electrons' masses of 12 semiconductors were 8% off HSE06's."}, "notes": ["A carrier's mass is the harmonic mean over directions.", "The distance to the next band is the least at one k-point, among the states within 0.1 eV of the edge.", "Coordinates of k are in the reciprocal axes of the conventional cell.", "The remaining notes are on the crystal's structure and ground state.", "r²SCAN puts Cu's and Ag's filled d levels too high, so such a compound's gap is typically 1 to 2 eV too narrow, and can close."], "values": {"electron_mass_mₑ": 0.53, "electron_masses_by_direction_mₑ": {"along b": 0.52, "at 20° from a": 0.53, "at 20° from the normal to the ab plane": 0.54}, "electron_density_of_states_mass_mₑ": 0.52, "effective_density_of_conduction_states_at_300_K_per_cm3": 9.5e+18, "conduction_bottom_at": "Γ", "distance_to_the_next_conduction_band_eV": 1.92, "hole_mass_mₑ": 9.1, "hole_masses_by_direction_mₑ": {"along b": 5.5, "at 10° from a": 7.9, "at 10° from the normal to the ab plane": 47}, "hole_density_of_states_mass_mₑ": 12, "effective_density_of_valence_states_at_300_K_per_cm3": 1e+21, "valence_top_at": "near k = (0.39, 0, −0.17)", "distance_to_the_next_valence_band_eV": 0.0}, "structure": {"cell": {"a": 5.823, "b": 6.224, "c": 10.258, "beta": 125.16}, "sites": [["Ag", "4e", 0.2503, 0.045, 0.7374], ["Ba", "2a", 0, 0, 0], ["Mg", "2d", 0.5, 0, 0.5], ["F", "4e", 0.1666, 0.1056, 0.2892], ["F", "4e", 0.2499, 0.6509, 0.0376], ["F", "4e", 0.4542, 0.2371, 0.1005]], "relaxed_in": "r²SCAN", "starting_structure": "a calculated one from the Alexandria database"}, "ground_state": {"method": "r²SCAN", "program": "dft", "energy_above_hull_meV_per_atom": 77, "magnetic_order": "none"}, "run_times": {"this_property": ["r²SCAN single point with band energies, 5 runs (20 atoms, 36 k-points): from 11 s (bands at 57 k-points) to 20 s (bands at 320 k-points) on 16 vCPUs (AMD EPYC), summing to 85 s.", "r²SCAN single point with band energies (20 atoms, 36 k-points, bands at 1 k-point): 15 s on 4 vCPUs (AMD EPYC).", "BoltzTraP2, band interpolation and Boltzmann transport (20 atoms, 9 bands, 565 irreducible k-points): 5 s on 4 vCPUs (Intel Xeon).", "Together these used 24 vCPU-minutes."]}}